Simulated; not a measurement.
{"formula": "BaAg2GeS4", "space_group": "I-42m", "property": "dielectric response", "method": {"name": "r²SCAN perturbation theory, at 0 K", "program": "dft", "known_error": "In our tests against measurements, in r²SCAN, electronic permittivities over 5, in transition metals' compounds, were typically 16% too high (12 crystals), and static ones under 20 in those compounds were 13% off (10, mostly measured at room temperature)."}, "notes": ["In our tests on crystals that have gaps under 1.5 eV and no Pb or Bi, the electronic permittivity was up to 40% off.", "The indices and the reflectance, at normal incidence, hold well below the gap and above the vibrations, and the polarisability is by Clausius and Mossotti's relation. A single permittivity is a mean over directions, and the single index and the reflectance follow from the mean electronic permittivity. The principal indices are listed lowest first, and the birefringence is their spread.", "Tensors have x along a and y in the plane of a and b, and a Born tensor is that of the atom at its site's listed position, with a row for each direction of the field.", "The listed frequencies are harmonic, at Γ and transverse, with each degenerate set given once, and a negative one is imaginary. Stability away from Γ wasn't calculated.", "The static permittivity is for a cell that keeps its shape, so it leaves out any part from a piezoelectric strain.", "The remaining notes are on the crystal's structure and ground state.", "r²SCAN puts Cu's and Ag's filled d levels too high, so such a compound's gap is typically 0.6 to 1.1 eV too narrow, and can close."], "caution": "Some of these results are doubtful; see the notes after them.", "structure": {"cell": {"a": 6.827, "c": 8.137}, "sites": [["Ag", "4d", 0, 0.5, 0.25], ["Ba", "2a", 0, 0, 0], ["Ge", "2b", 0, 0, 0.5], ["S", "8i", 0.189, 0.189, 0.3447]], "relaxed_in": "r²SCAN", "starting_structure": "a measured one from the Crystallography Open Database"}, "values": {"static_permittivity": 10.6, "electronic_permittivity": 6.0, "ionic_permittivity": 4.62, "refractive_index": 2.45, "principal_refractive_indices": [2.302, 2.519, 2.519], "birefringence": 0.218, "reflectance_below_the_gap": 0.177, "electronic_polarisability_Å3_per_formula_unit": 28.3, "static_permittivity_tensor": [[10.9, 0, 0], [0, 10.9, 0], [0, 0, 10.1]], "electronic_permittivity_tensor": [[6.35, 0, 0], [0, 6.35, 0], [0, 0, 5.3]], "born_charges_e": [{"site": "Ag", "mean": 1.07, "tensor": [[1.32, 0.02, 0], [-0.02, 1.32, 0], [0, 0, 0.58]]}, {"site": "Ba", "mean": 2.79, "tensor": [[2.72, 0, 0], [0, 2.72, 0], [0, 0, 2.93]]}, {"site": "Ge", "mean": 2.91, "tensor": [[2.73, 0, 0], [0, 2.73, 0], [0, 0, 3.26]]}, {"site": "S", "mean": -1.96, "tensor": [[-2.02, -0.46, 0.21], [-0.46, -2.02, 0.21], [0.28, 0.28, -1.84]]}], "infrared_active_frequencies_cm-1": [51, 53, 82, 109, 117, 160, 212, 240, 375, 389], "permittivity_that_each_adds": [0.01, 0.1, 0.05, 0.86, 1.71, 0.15, 0.46, 0.72, 0.18, 0.38], "other_optical_frequencies_cm-1": [-12, 182, 222, 225, 363], "highest_polar_longitudinal_frequency_cm-1": 409}, "ground_state": {"method": "r²SCAN", "program": "dft", "energy_above_hull_meV_per_atom": 0, "magnetic_order": "none"}, "notes_on_the_results": {"notes": ["The k-mesh may be coarse for the vibrations. It wasn't refined further, since a small error in their forces would change the static permittivity by under 4%.", "The least direct gap is only 1.50 eV in r²SCAN, whose gaps are usually too narrow, so the electronic permittivity and the figures that grow with it may be too large. In our tests r²SCAN's ε∞ was 7% above measurement in GaAs, but 29% in Cu₂O, whose band edge has d states.", "Of the 4.62 that the ions add to the mean permittivity, 1.71 comes from the vibration at 117 cm⁻¹ (kinetic energy 29% S, 29% Ge, 22% Ba and 20% Ag), 0.86 from that at 109 cm⁻¹ (42% Ba, 29% S and 25% Ge) and 0.72 from that at 240 cm⁻¹ (78% S and 14% Ge).", "The lowest optical vibration's kinetic energy is 100% Ag, and the highest one's 72% S and 28% Ge.", "The lowest frequency is too near zero to tell whether the crystal would distort, since for such a vibration a real one under 20 cm⁻¹ can't be told from an imaginary one."]}, "run_times": {"this_property": ["r²SCAN DFPT Γ-point phonons, permittivity and Born charges with their ground state (8 atoms, 5×5×5 k-mesh, further k-points of its own for the field's response): 37 s on 16 vCPUs (AMD EPYC)."]}}